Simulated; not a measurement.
{"film": "amorphous In–Zn oxide (In:Zn = 2:1)", "defect": "one added H", "method": "Plane-wave PAW DFT in VASP 6.6.1, with the potentials In_d, Ga_d_GW, Zn, O and H, at 450 eV, in a periodic amorphous cell of about 72 metal atoms, made self-consistent at the one k-point (¼, ¼, ¼). Each run begins with a rough one in PBEsol, which in a charged cell gives a BRMIX warning, as it starts from neutral atoms. Every run is a single point at a structure that r²SCAN relaxed in our DFT code, in a cell that a learned potential had quenched. A defect's structure is a minimum from a search about one site. It needn't be the lowest there, nor its charge the stable one. The cell has one defect for about 100 O, and a uniform background cancels any charge. Its O are matched to the perfect film's by the least movement, which also names any vacant site, and a distance from the defect is from the nearest of that site and its H. r²SCAN and LAK are meta-GGAs, and HSE06 is a screened hybrid. A shift is a core electron's binding energy, as XPS sees it, less its element's mean in the perfect cell. An initial-state shift has no hole, and is that of the depth of r²SCAN's 1s level, for the metals too. A shift with the hole comes from the cost in total energy of taking an electron from one atom's O 1s, In 3d, Ga 2p or Zn 2p shell and out of the cell, while the valence electrons relax, without spin, and the atoms and the other core electrons are held. That cost less the 1s level's depth is set against its mean over eight O, or two atoms of that metal, drawn at random from the perfect cell, and the difference is added to the initial-state shift. A defect's cell is aligned with the perfect one on the levels of the half of the atoms that lie furthest from the defect. The atoms described are any hydroxyl's O, the nearest metal to any H on metal and, where electrons are trapped, the nearby metal or pair of metals whose spheres gain most s electrons in r²SCAN. Beside an H, those must also match the metals that hold the electrons in our DFT code. If that leaves no O or no metal, the most changed one is added, which is that within 4 Å whose 1s level the defect moves most, up or down. In, Ga and Zn count as bonded to O within 2.65, 2.35 and 2.5 Å, and to H within 2.45, 2.2 and 2.25, and H to O within 1.3.", "film's_making": "The film is modelled by 8 cubic, periodic and stoichiometric cells of 168 atoms, with no surface and no hydrogen of their own. A learned potential cooled each from a melt, at 30 K/ps from 1,900 to 700 K, at no pressure. Most compositions were cooled more slowly, but those like this one then tend to crystallise. r²SCAN relaxed the cells to zero pressure, though a cube keeps a shear stress of about 1 GPa, and aged them: it put a vacancy (neutral, and +2) or a proton at each O, or a hydride beside each metal atom, relaxed, undid that and relaxed again, and kept any form that was over 0.04 eV lower with no O–O or metal–metal bond. A wider search can still find lower ones. A sputtered or ALD film isn't made so, and its structure may differ.", "known_errors": "An initial-state shift can have the wrong sign beside a defect: in our first 450 or so defects, r²SCAN's hole added 0.4 to 1.0 eV at a hydroxyl, and took 0.3 to 1.0 eV from a metal with trapped electrons, 0.2 ± 0.1 from a hydride's metal and 0.1 ± 0.2 from an O beside a vacancy. Beside a charged defect that was alone, with no free carriers, the shifts would be roughly 0.2 eV higher for each positive charge and lower for each negative one, which can be 100% of them, and that isn't added. The few drawn atoms leave the zero of the shifts with a hole unsure by about 0.04 eV, or 8% of a shift of 0.5 eV. In five defects' cells, a cutoff of 600 eV or four k-points moved r²SCAN's shifts by at most 0.01 eV, or 2% of their mean size. Between gases, such shifts were within about 5% of those of PySCF with all electrons, though each metal had only two or three gases. No larger cell was tried, and no second code has repeated a film.", "lab_check": "Against hydroxyls' measured O 1s shifts in eight crystalline hydroxides and oxyhydroxides, r²SCAN's were 14% (0.16 eV) off on average, mostly too small, which passes our bar of 25%. LAK's and HSE06's were 12% off. In amorphous InGaZnO₄, ZnGa₂O₄ and ZnAl₂O₄, seven separations of O 1s from a metal's line, less the same in that metal's own oxide, were 92% (0.23 eV) off in r²SCAN, which misses that bar, though the sources themselves scatter by 0.1 to 0.3 eV. The shifts of metal–metal bonds in GaSe and InSe had the right sign and were 33% too small, but are too few for a test. No shift at a vacancy or a hydride was checked.", "series": "XPS shifts: added H atoms in amorphous In–Zn oxide (In:Zn = 2:1)", "cell": {"name": "cell 6, site 154", "atoms_with_no_defect": "In48 Zn24 O96", "side_Å": 13.01, "film's_density_g/cm³": 6.48}, "charge": "−1", "hydrogen_is": "H on metal", "atoms_within_4_Å_of_the_defect_or_described_below,_by_their_numbers_in_this_cell,_xyz_in_Å": "H 168: 0.00 0.00 0.00; In 32: -0.88 1.57 -0.06; In 2: 1.01 -1.00 -1.15; O 154: 1.91 -1.39 0.82; O 90: -2.25 0.21 1.27; O 81: -0.77 -2.22 -1.49; O 151: -1.75 0.88 -2.02; O 160: -0.13 2.07 1.92; O 165: 2.69 0.77 -1.09; O 122: 0.77 0.07 -2.96; O 146: 0.29 2.90 -1.16; In 24: -2.61 -0.98 -1.48; In 6: 2.06 -0.67 2.72; In 33: -2.23 -1.83 2.07; O 92: -0.52 -2.92 1.96; In 30: 1.72 2.05 -2.55; In 46: -0.44 -3.73 0.02; O 163: -3.04 -2.23 0.10; O 144: -2.44 2.83 0.59; In 28: -1.80 1.34 3.13; O 108: 2.58 -2.29 -1.73; Zn 67: -0.78 1.13 -3.64", "about_this_form": ["This form came from a search for H on metal, which usually isn't the lowest at this charge: in r²SCAN a hydroxyl beside a metal–metal bond is often lower.", "The film doesn't go back once this defect is undone, so its changes include a lasting rearrangement."], "atoms": [{"line": "O 1s of atom 154", "is": "the most changed O within 4 Å", "neighbours_(and_how_many_O_each_metal_has)": "In at 2.04 Å (4 O), In at 2.11 Å (6 O), In at 2.20 Å (5 O)", "from_the_defect_Å": 2.5, "in_the_perfect_film": "In at 2.04 Å (5 O), In at 2.10 Å (4 O), In at 2.15 Å (6 O)", "moved_from_there_Å": 1.92, "initial-state_shift_in_r²SCAN_eV": -0.46, "of_which_the_change_from_the_perfect_film_eV": -0.5, "shift_with_the_hole_eV": {"r²SCAN": -0.55, "LAK": -0.54, "HSE06": -0.55}}, {"line": "In 3d of atom 32", "is": "the nearest metal to an H on metal", "neighbours": "O at 2.08, 2.11, 2.17, 2.25 and 2.35 Å; H at 1.81 Å; nearest metal Zn at 3.03 Å", "from_the_defect_Å": 1.81, "in_the_perfect_film": "O at 2.10, 2.15, 2.16, 2.17, 2.24 and 2.28 Å; nearest metal Zn at 3.03 Å", "moved_from_there_Å": 0.16, "initial-state_shift_in_r²SCAN_eV": -0.15, "of_which_the_change_from_the_perfect_film_eV": 0.16, "shift_with_the_hole_eV": {"r²SCAN": -0.27, "LAK": -0.3, "HSE06": -0.29}}], "other_atoms_within_4_Å": {"columns": "the atom (and its neighbours), its distance from the defect in Å, its initial-state shift in r²SCAN, and the change in that from the perfect film, in eV", "rows": ["In 2 (5 O and 1 H, was 5 O) 1.82 0.03 -0.12", "O 90 (In4) 2.59 0.18 0.03", "O 81 (In4) 2.78 0.12 -0.19", "O 151 (In2Zn2) 2.81 0.27 -0.08", "O 160 (In3Zn) 2.82 -0.11 0.00", "O 165 (In3Zn) 3.00 -0.14 0.07", "O 122 (In3Zn) 3.06 -0.15 -0.22", "O 146 (In3Zn) 3.14 -0.19 0.06", "In 24 (5 O) 3.16 0.22 0.04", "In 6 (4 O) 3.47 -0.01 -0.17", "In 33 (5 O) 3.55 -0.07 0.04", "O 92 (In3) 3.55 -0.32 -0.09", "In 30 (6 O) 3.70 -0.40 0.05", "In 46 (5 O) 3.76 -0.36 -0.10", "O 163 (In3) 3.77 -0.17 0.00", "O 144 (In3Zn) 3.78 -0.26 0.11", "In 28 (6 O) 3.86 0.15 0.00", "O 108 (In3Zn) 3.86 -0.06 -0.46", "Zn 67 (4 O) 3.89 0.51 -0.02"]}, "initial-state_shifts_in_r²SCAN_of_the_cell's_96_O": {"mean_change_from_the_perfect_film_of_the_12_within_4_Å_eV": -0.11, "greatest_eV": {"here": 0.71, "at_the_same_sites_in_the_perfect_film": 0.66}, "number_over_+0.8_eV": {"here": 0, "at_the_same_sites_in_the_perfect_film": 0}}, "rough_addition_to_the_shifts_beside_the_defect_if_it_were_alone,_with_no_background_or_free_carriers,_as_a_point_charge_in_the_film's_calculated_static_permittivity_eV": -0.18, "mean_seconds_for_one_hole_on_16_vCPUs,_with_the_last_two_starting_from_r²SCAN's_orbitals": {"the start in PBEsol": 265, "r²SCAN": 460, "LAK": 636, "HSE06": 2520}, "run_times": ["r²SCAN ground state, with core levels and field gradients, in VASP, 2 runs (168 to 169 atoms): 589 to 641 s each on 16 vCPUs (AMD EPYC, Intel Xeon).", "single points with a core hole in r²SCAN, then LAK, then HSE06, in VASP, 2 runs (169 atoms): 3,063 to 4,704 s each on 16 vCPUs (Intel Xeon).", "LAK ground state, with core levels and field gradients, in VASP (169 atoms): 1,015 s on 16 vCPUs (AMD EPYC).", "HSE06 ground state, with core levels and field gradients, in VASP (169 atoms): 2,648 s on 16 vCPUs (AMD EPYC)."]}